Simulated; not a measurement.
{"series": "Hf0.5Zr0.5O2 with 2n La on cation sites and n anion vacancies, in a cell of 32 formula units, as a (111) film at 0% strain", "what_changes": "the number n", "about": "These values are gathered from the members' own records, and the series may have further members that aren't given here. A pair of members is compared in the methods that have both. The methods disagree on it if two put it in opposite orders, each by more than any stated margin, and it's otherwise too close to tell if one is within that margin. Signs are counted likewise. A percentage is null where the mean size is within the margin. Agreement between methods doesn't show that they're right.", "quantities": [{"quantity": "the monoclinic (P2₁/c) phase's energy over that of the polar phase in the film's named orientation, in meV per formula unit", "methods_and_checks": ["DFT, from structures that the learned potential PET-MAD proposed. Each semilocal functional has its own relaxations, and any other method is a single point on those of r²SCAN+rVV10. A film is a bulk cell, strained from its own composition's stress-free polar phase. This phase takes its lowest orientation on that plane in r²SCAN+rVV10, while the polar one that it's set against isn't turned. The other methods mostly keep that orientation, which needn't be their lowest. The nearest checks against measurements follow, for r²SCAN+rVV10. The tetragonal phase's energy over the monoclinic's at 0 K, against the heats of that change in hot HfO2 and ZrO2: 28% too high on 2 values (mark 30%); the change is 98% off. This missed our marks. Whether the dopants with which one lab found a high remanent polarisation (Y, La, Sr, Ba, Nd, Sm and Er) favour polar over monoclinic HfO2, at 6.25%, more than those with a low one (Al, Ga, In, Mg, Co and Ni): 42 of 42 pairs go the right way. This met our marks. The order within either group wasn't tested. Which way HfO2's phases move with more Y, Sr, Ba, Mg or Ce, against experiment: 5 of 6 go the right way. This met our marks. The wrong one is Mg's."], "members": [{"member": "n = 0 (Hf16Zr16O64)", "note": "Its own record lists a doubt. The cell that is listed as the monoclinic phase is strongly distorted, and lies 31% of the way to the tetragonal phase.", "r²SCAN": 26.6, "PBEsol": 36.9, "LDA": 59.2, "HSE06": 13.2}, {"member": "n = 1 (Hf15Zr15La2O63)", "note": "Its own record lists a doubt. The cell that is listed as the monoclinic phase is strongly distorted, and lies 25% of the way to the polar phase.", "r²SCAN": 65.1, "PBEsol": 59.4, "LDA": 63.4, "HSE06": 76.2}, {"member": "n = 2 (Hf14Zr14La4O62)", "note": "Its own record lists a doubt. The cell that is listed as the monoclinic phase is strongly distorted, and lies 26% of the way to the antipolar phase.", "r²SCAN": 76.6, "PBEsol": 73.1, "LDA": 79.7, "HSE06": 85.6}]}, {"quantity": "the tetragonal (P4₂/nmc) phase's energy over that of the polar phase in the film's named orientation, in meV per formula unit", "methods_and_checks": ["DFT, from structures that the learned potential PET-MAD proposed. Each semilocal functional has its own relaxations, and any other method is a single point on those of r²SCAN+rVV10. A film is a bulk cell, strained from its own composition's stress-free polar phase. This phase takes its lowest orientation on that plane in r²SCAN+rVV10, while the polar one that it's set against isn't turned. The other methods mostly keep that orientation, which needn't be their lowest. The nearest checks against measurements follow, for r²SCAN+rVV10. The tetragonal phase's energy over the monoclinic's at 0 K, against the heats of that change in hot HfO2 and ZrO2: 28% too high on 2 values (mark 30%); the change is 98% off. This missed our marks. Whether the dopants with which one lab found a high remanent polarisation (Y, La, Sr, Ba, Nd, Sm and Er) favour polar over monoclinic HfO2, at 6.25%, more than those with a low one (Al, Ga, In, Mg, Co and Ni): 42 of 42 pairs go the right way. This met our marks. The order within either group wasn't tested. Which way HfO2's phases move with more Y, Sr, Ba, Mg or Ce, against experiment: 5 of 6 go the right way. This met our marks. The wrong one is Mg's."], "members": [{"member": "n = 0 (Hf16Zr16O64)", "r²SCAN+rVV10": 54.5, "r²SCAN": 56.8, "PBEsol": 51.3, "LDA": 40.9, "HSE06": 54.7}, {"member": "n = 1 (Hf15Zr15La2O63)", "note": "Its own record lists a doubt. The cell that is listed as tetragonal is so only on average. It has distorted with the cell's own period, and only 61% of the Hf and Zr that could have eight bonds keep them. An undistorted tetragonal phase would lie higher.", "r²SCAN+rVV10": 17.4, "r²SCAN": 18.9, "PBEsol": 15.3, "LDA": 6.2, "HSE06": 16.8}, {"member": "n = 2 (Hf14Zr14La4O62)", "note": "Its own record lists a doubt. The cell that is listed as tetragonal is so only on average. It has distorted with the cell's own period, and only 33% of the Hf and Zr that could have eight bonds keep them. An undistorted tetragonal phase would lie higher.", "r²SCAN": -25.7, "PBEsol": -30.4, "LDA": -43.7, "HSE06": -28.6}]}, {"quantity": "the best-oriented polar phase's energy over that of the polar phase in the film's named orientation, in meV per formula unit", "methods_and_checks": ["DFT, from structures that the learned potential PET-MAD proposed. Each semilocal functional has its own relaxations, and any other method is a single point on those of r²SCAN+rVV10. A film is a bulk cell, strained from its own composition's stress-free polar phase. This phase takes its lowest orientation on that plane in r²SCAN+rVV10, while the polar one that it's set against isn't turned. The other methods mostly keep that orientation, which needn't be their lowest. The nearest checks against measurements follow, for r²SCAN+rVV10. The tetragonal phase's energy over the monoclinic's at 0 K, against the heats of that change in hot HfO2 and ZrO2: 28% too high on 2 values (mark 30%); the change is 98% off. This missed our marks. Whether the dopants with which one lab found a high remanent polarisation (Y, La, Sr, Ba, Nd, Sm and Er) favour polar over monoclinic HfO2, at 6.25%, more than those with a low one (Al, Ga, In, Mg, Co and Ni): 42 of 42 pairs go the right way. This met our marks. The order within either group wasn't tested. Which way HfO2's phases move with more Y, Sr, Ba, Mg or Ce, against experiment: 5 of 6 go the right way. This met our marks. The wrong one is Mg's."], "members": [{"member": "n = 0 (Hf16Zr16O64)", "r²SCAN+rVV10": 0.0, "r²SCAN": 0.0, "PBEsol": 0.0, "LDA": 0.0, "HSE06": 0.0}, {"member": "n = 1 (Hf15Zr15La2O63)", "r²SCAN+rVV10": 0.0, "r²SCAN": 0.0, "PBEsol": 0.0, "LDA": 0.0, "HSE06": 0.0}, {"member": "n = 2 (Hf14Zr14La4O62)", "r²SCAN+rVV10": 0.0, "r²SCAN": 0.0, "PBEsol": 0.0, "LDA": 0.0, "HSE06": 0.0}], "agreement": {"margin": 2.0, "all methods": {"on_each_member's_sign": {"agree": 0, "disagree": 0, "too_close_to_tell": 3}, "on_each_pair's_order": {"agree": 0, "disagree": 0, "too_close_to_tell": 3}}, "r²SCAN against r²SCAN+rVV10": {"on_each_member's_sign": {"agree": 0, "disagree": 0, "too_close_to_tell": 3}, "on_each_pair's_order": {"agree": 0, "disagree": 0, "too_close_to_tell": 3}, "mean_difference": 0.0, "mean_absolute_difference_as_percent_of_the_mean_size": null, "mean_absolute_difference_in_changes_between_members_as_percent_of_their_mean_size": null}, "PBEsol against r²SCAN+rVV10": {"on_each_member's_sign": {"agree": 0, "disagree": 0, "too_close_to_tell": 3}, "on_each_pair's_order": {"agree": 0, "disagree": 0, "too_close_to_tell": 3}, "mean_difference": 0.0, "mean_absolute_difference_as_percent_of_the_mean_size": null, "mean_absolute_difference_in_changes_between_members_as_percent_of_their_mean_size": null}, "LDA against r²SCAN+rVV10": {"on_each_member's_sign": {"agree": 0, "disagree": 0, "too_close_to_tell": 3}, "on_each_pair's_order": {"agree": 0, "disagree": 0, "too_close_to_tell": 3}, "mean_difference": 0.0, "mean_absolute_difference_as_percent_of_the_mean_size": null, "mean_absolute_difference_in_changes_between_members_as_percent_of_their_mean_size": null}, "HSE06 against r²SCAN+rVV10": {"on_each_member's_sign": {"agree": 0, "disagree": 0, "too_close_to_tell": 3}, "on_each_pair's_order": {"agree": 0, "disagree": 0, "too_close_to_tell": 3}, "mean_difference": 0.0, "mean_absolute_difference_as_percent_of_the_mean_size": null, "mean_absolute_difference_in_changes_between_members_as_percent_of_their_mean_size": null}}}, {"quantity": "the polar phase's gap, in eV", "methods_and_checks": ["DFT, from structures that the learned potential PET-MAD proposed. Each semilocal functional has its own relaxations, and any other method is a single point on those of r²SCAN+rVV10. A film is a bulk cell, strained from its own composition's stress-free polar phase. The gap counts a defect's level. The nearest checks against measurements follow. The HSE06 gap, against a film of Hf0.5Zr0.5O2: 6% too high on 1 value (mark 10%). This met our marks."], "members": [{"member": "n = 0 (Hf16Zr16O64)", "r²SCAN+rVV10": 4.58, "r²SCAN": 4.58, "PBEsol": 4.03, "LDA": 4.06, "HSE06": 5.72}, {"member": "n = 1 (Hf15Zr15La2O63)", "r²SCAN+rVV10": 3.94, "r²SCAN": 3.98, "PBEsol": 3.47, "LDA": 3.45, "HSE06": 5.01}, {"member": "n = 2 (Hf14Zr14La4O62)", "r²SCAN+rVV10": 4.24, "r²SCAN": 4.22, "PBEsol": 3.69, "LDA": 3.64, "HSE06": 5.35}], "agreement": {"margin": 0.03, "all methods": {"on_each_member's_sign": {"agree": 3, "disagree": 0}, "on_each_pair's_order": {"agree": 3, "disagree": 0}}, "r²SCAN against r²SCAN+rVV10": {"on_each_member's_sign": {"agree": 3, "disagree": 0}, "on_each_pair's_order": {"agree": 3, "disagree": 0}, "mean_difference": 0.00667, "mean_absolute_difference_as_percent_of_the_mean_size": 0.5, "mean_absolute_difference_in_changes_between_members_as_percent_of_their_mean_size": 9.4}, "PBEsol against r²SCAN+rVV10": {"on_each_member's_sign": {"agree": 3, "disagree": 0}, "on_each_pair's_order": {"agree": 3, "disagree": 0}, "mean_difference": -0.523, "mean_absolute_difference_as_percent_of_the_mean_size": 12.3, "mean_absolute_difference_in_changes_between_members_as_percent_of_their_mean_size": 12.5}, "LDA against r²SCAN+rVV10": {"on_each_member's_sign": {"agree": 3, "disagree": 0}, "on_each_pair's_order": {"agree": 3, "disagree": 0}, "mean_difference": -0.537, "mean_absolute_difference_as_percent_of_the_mean_size": 12.6, "mean_absolute_difference_in_changes_between_members_as_percent_of_their_mean_size": 17.2}, "HSE06 against r²SCAN+rVV10": {"on_each_member's_sign": {"agree": 3, "disagree": 0}, "on_each_pair's_order": {"agree": 3, "disagree": 0}, "mean_difference": 1.11, "mean_absolute_difference_as_percent_of_the_mean_size": 26.0, "mean_absolute_difference_in_changes_between_members_as_percent_of_their_mean_size": 10.9}}}, {"quantity": "the barrier to uniform reversal by the tetragonal structure, in meV per formula unit", "methods_and_checks": ["DFT, from structures that the learned potential PET-MAD proposed. Each semilocal functional has its own relaxations, and any other method is a single point on those of r²SCAN+rVV10. A film is a bulk cell, strained from its own composition's stress-free polar phase. A barrier is its top over the starting state, so it leaves out the larger climb from any lower structure on the way. Barriers have no measured values. The nearest checks against measurements follow, for r²SCAN+rVV10. The steepest slope of a uniform reversal's energy against its polarisation, on the route where it's least, against the coercive fields along c of (111) HfO2 films with Ce, Y or Zr: 7.7 times as large on 5 values (mark 50%). This missed our marks. Films switch by nuclei and moving walls."], "members": [{"member": "n = 0 (Hf16Zr16O64)", "r²SCAN+rVV10": 62.6, "r²SCAN": 61.4, "PBEsol": 59.5, "LDA": 57.6, "HSE06": 60.0}, {"member": "n = 1 (Hf15Zr15La2O63)", "r²SCAN+rVV10": 59.6, "r²SCAN": 56.6, "PBEsol": 52.5, "LDA": 53.3, "HSE06": 53.6}, {"member": "n = 2 (Hf14Zr14La4O62)", "note": "No value, as the reversed state relaxed to a structure nearer to the tetragonal phase."}], "agreement": {"margin": 2.0, "all methods": {"on_each_member's_sign": {"agree": 2, "disagree": 0}, "on_each_pair's_order": {"agree": 1, "disagree": 0}}, "r²SCAN against r²SCAN+rVV10": {"on_each_member's_sign": {"agree": 2, "disagree": 0}, "on_each_pair's_order": {"agree": 1, "disagree": 0}, "mean_difference": -2.1, "mean_absolute_difference_as_percent_of_the_mean_size": 3.4, "mean_absolute_difference_in_changes_between_members_as_percent_of_their_mean_size": 60.0}, "PBEsol against r²SCAN+rVV10": {"on_each_member's_sign": {"agree": 2, "disagree": 0}, "on_each_pair's_order": {"agree": 1, "disagree": 0}, "mean_difference": -5.1, "mean_absolute_difference_as_percent_of_the_mean_size": 8.3, "mean_absolute_difference_in_changes_between_members_as_percent_of_their_mean_size": 133.3}, "LDA against r²SCAN+rVV10": {"on_each_member's_sign": {"agree": 2, "disagree": 0}, "on_each_pair's_order": {"agree": 1, "disagree": 0}, "mean_difference": -5.65, "mean_absolute_difference_as_percent_of_the_mean_size": 9.2, "mean_absolute_difference_in_changes_between_members_as_percent_of_their_mean_size": 43.3}, "HSE06 against r²SCAN+rVV10": {"on_each_member's_sign": {"agree": 2, "disagree": 0}, "on_each_pair's_order": {"agree": 1, "disagree": 0}, "mean_difference": -4.3, "mean_absolute_difference_as_percent_of_the_mean_size": 7.0, "mean_absolute_difference_in_changes_between_members_as_percent_of_their_mean_size": 113.3}}}, {"quantity": "the barrier to uniform reversal across the cation planes, in meV per formula unit", "methods_and_checks": ["DFT, from structures that the learned potential PET-MAD proposed. Each semilocal functional has its own relaxations, and any other method is a single point on those of r²SCAN+rVV10. A film is a bulk cell, strained from its own composition's stress-free polar phase. A barrier is its top over the starting state, so it leaves out the larger climb from any lower structure on the way. Barriers have no measured values. The nearest checks against measurements follow, for r²SCAN+rVV10. The steepest slope of a uniform reversal's energy against its polarisation, on the route where it's least, against the coercive fields along c of (111) HfO2 films with Ce, Y or Zr: 7.7 times as large on 5 values (mark 50%). This missed our marks. Films switch by nuclei and moving walls."], "members": [{"member": "n = 0 (Hf16Zr16O64)", "r²SCAN+rVV10": 151.6, "r²SCAN": 164.3, "PBEsol": 155.5, "LDA": 154.0, "HSE06": 182.9}, {"member": "n = 1 (Hf15Zr15La2O63)", "r²SCAN+rVV10": 137.3, "r²SCAN": 147.7, "PBEsol": 138.4, "LDA": 137.0, "HSE06": 163.8}, {"member": "n = 2 (Hf14Zr14La4O62)", "note": "Its own record lists a doubt. On the route across the cation planes, in r²SCAN+rVV10, r²SCAN, PBEsol and LDA, an atom ends on another site than its own, as when it fills a vacancy. That hop is part of the route's energies and of the charge that it moves.", "r²SCAN+rVV10": 178.2, "r²SCAN": 182.5, "PBEsol": 174.1, "LDA": 180.7, "HSE06": 197.2}], "agreement": {"margin": 2.0, "all methods": {"on_each_member's_sign": {"agree": 3, "disagree": 0}, "on_each_pair's_order": {"agree": 3, "disagree": 0}}, "r²SCAN against r²SCAN+rVV10": {"on_each_member's_sign": {"agree": 3, "disagree": 0}, "on_each_pair's_order": {"agree": 3, "disagree": 0}, "mean_difference": 9.13, "mean_absolute_difference_as_percent_of_the_mean_size": 5.9, "mean_absolute_difference_in_changes_between_members_as_percent_of_their_mean_size": 20.5}, "PBEsol against r²SCAN+rVV10": {"on_each_member's_sign": {"agree": 3, "disagree": 0}, "on_each_pair's_order": {"agree": 3, "disagree": 0}, "mean_difference": 0.3, "mean_absolute_difference_as_percent_of_the_mean_size": 1.9, "mean_absolute_difference_in_changes_between_members_as_percent_of_their_mean_size": 19.6}, "LDA against r²SCAN+rVV10": {"on_each_member's_sign": {"agree": 3, "disagree": 0}, "on_each_pair's_order": {"agree": 3, "disagree": 0}, "mean_difference": 1.53, "mean_absolute_difference_as_percent_of_the_mean_size": 1.1, "mean_absolute_difference_in_changes_between_members_as_percent_of_their_mean_size": 6.8}, "HSE06 against r²SCAN+rVV10": {"on_each_member's_sign": {"agree": 3, "disagree": 0}, "on_each_pair's_order": {"agree": 3, "disagree": 0}, "mean_difference": 25.6, "mean_absolute_difference_as_percent_of_the_mean_size": 16.4, "mean_absolute_difference_in_changes_between_members_as_percent_of_their_mean_size": 30.1}}}, {"quantity": "the barrier on the lowest free path found, in meV per formula unit", "methods_and_checks": ["DFT, from structures that the learned potential PET-MAD proposed. Each semilocal functional has its own relaxations, and any other method is a single point on those of r²SCAN+rVV10. A film is a bulk cell, strained from its own composition's stress-free polar phase. A barrier is its top over the starting state, so it leaves out the larger climb from any lower structure on the way. On a free path the rows of atoms needn't reverse in step, so its barrier depends on the cell's size. The main method is r²SCAN+rVV10. The other methods have only the saddle that is highest in the main one. Barriers have no measured values. The nearest checks against measurements follow, for r²SCAN+rVV10. The steepest slope of a uniform reversal's energy against its polarisation, on the route where it's least, against the coercive fields along c of (111) HfO2 films with Ce, Y or Zr: 7.7 times as large on 5 values (mark 50%). This missed our marks. Films switch by nuclei and moving walls."], "members": [{"member": "n = 0 (Hf16Zr16O64)", "r²SCAN+rVV10": 57.8, "r²SCAN": 62.1, "PBEsol": 57.2, "LDA": 57.0}, {"member": "n = 1 (Hf15Zr15La2O63)", "r²SCAN+rVV10": 40.7, "r²SCAN": 46.6, "PBEsol": 42.3, "LDA": 40.4, "HSE06": 53.1}, {"member": "n = 2 (Hf14Zr14La4O62)", "note": "Not every route had a reversed state to search towards. The free path began as the route across the cation planes. Its own record lists a doubt. On the route across the cation planes, in r²SCAN+rVV10, r²SCAN, PBEsol and LDA, an atom ends on another site than its own, as when it fills a vacancy. That hop is part of the route's energies and of the charge that it moves. r²SCAN+rVV10 found no saddle near the free path's top, which was only relaxed across PET-MAD's path, and wasn't relaxed in other functionals. The free path's top lies at 5.90 eV a cell in PET-MAD and 2.04 in r²SCAN+rVV10, where an atom has moved 1.22 Å from the path. So the search is a poor guide here, and it wasn't tested that this saddle still joins the two states.", "HSE06": 64.5}]}, {"quantity": "the polarisation that reverses by the tetragonal structure, in μC/cm²", "methods_and_checks": ["DFT, from structures that the learned potential PET-MAD proposed. Each semilocal functional has its own relaxations, and any other method is a single point on those of r²SCAN+rVV10. A film is a bulk cell, strained from its own composition's stress-free polar phase. The nearest checks against measurements follow, for r²SCAN+rVV10. The polarisation by the tetragonal route, against spontaneous ones inferred from Y-doped HfO2 films: 12% off on 3 values (mark 20%). This met our marks. That polarisation, against √3 times the remanent one of (111) HfO2 films with Ce, Y or Zr: 2.1 times as large on 5 values (mark 20%); the changes are 46% off; 2 of 2 go the right way. This missed our marks. A remanent value counts only the part of a film that is polar and switches."], "members": [{"member": "n = 0 (Hf16Zr16O64)", "r²SCAN+rVV10": 53.8, "r²SCAN": 52.0, "PBEsol": 54.5, "LDA": 56.6}, {"member": "n = 1 (Hf15Zr15La2O63)", "r²SCAN+rVV10": 47.3, "r²SCAN": 45.5, "PBEsol": 47.8, "LDA": 49.5}, {"member": "n = 2 (Hf14Zr14La4O62)", "note": "No value, as the reversed state relaxed to a structure nearer to the tetragonal phase."}], "agreement": {"margin": 0.3, "all methods": {"on_each_member's_sign": {"agree": 2, "disagree": 0}, "on_each_pair's_order": {"agree": 1, "disagree": 0}}, "r²SCAN against r²SCAN+rVV10": {"on_each_member's_sign": {"agree": 2, "disagree": 0}, "on_each_pair's_order": {"agree": 1, "disagree": 0}, "mean_difference": -1.8, "mean_absolute_difference_as_percent_of_the_mean_size": 3.6, "mean_absolute_difference_in_changes_between_members_as_percent_of_their_mean_size": 0.0}, "PBEsol against r²SCAN+rVV10": {"on_each_member's_sign": {"agree": 2, "disagree": 0}, "on_each_pair's_order": {"agree": 1, "disagree": 0}, "mean_difference": 0.6, "mean_absolute_difference_as_percent_of_the_mean_size": 1.2, "mean_absolute_difference_in_changes_between_members_as_percent_of_their_mean_size": 3.1}, "LDA against r²SCAN+rVV10": {"on_each_member's_sign": {"agree": 2, "disagree": 0}, "on_each_pair's_order": {"agree": 1, "disagree": 0}, "mean_difference": 2.5, "mean_absolute_difference_as_percent_of_the_mean_size": 4.9, "mean_absolute_difference_in_changes_between_members_as_percent_of_their_mean_size": 9.2}}}, {"quantity": "the polarisation that reverses across the cation planes, in μC/cm²", "methods_and_checks": ["DFT, from structures that the learned potential PET-MAD proposed. Each semilocal functional has its own relaxations, and any other method is a single point on those of r²SCAN+rVV10. A film is a bulk cell, strained from its own composition's stress-free polar phase. The nearest checks against measurements follow, for r²SCAN+rVV10. The polarisation by the tetragonal route, against spontaneous ones inferred from Y-doped HfO2 films: 12% off on 3 values (mark 20%). This met our marks. That polarisation, against √3 times the remanent one of (111) HfO2 films with Ce, Y or Zr: 2.1 times as large on 5 values (mark 20%); the changes are 46% off; 2 of 2 go the right way. This missed our marks. A remanent value counts only the part of a film that is polar and switches."], "members": [{"member": "n = 0 (Hf16Zr16O64)", "r²SCAN+rVV10": 67.3, "r²SCAN": 68.5, "PBEsol": 66.9, "LDA": 66.8}, {"member": "n = 1 (Hf15Zr15La2O63)", "r²SCAN+rVV10": 65.4, "r²SCAN": 66.7, "PBEsol": 65.7, "LDA": 65.4}, {"member": "n = 2 (Hf14Zr14La4O62)", "note": "Its own record lists a doubt. On the route across the cation planes, in r²SCAN+rVV10, r²SCAN, PBEsol and LDA, an atom ends on another site than its own, as when it fills a vacancy. That hop is part of the route's energies and of the charge that it moves.", "r²SCAN+rVV10": 72.6, "r²SCAN": 73.6, "PBEsol": 73.7, "LDA": 75.2}], "agreement": {"margin": 0.3, "all methods": {"on_each_member's_sign": {"agree": 3, "disagree": 0}, "on_each_pair's_order": {"agree": 3, "disagree": 0}}, "r²SCAN against r²SCAN+rVV10": {"on_each_member's_sign": {"agree": 3, "disagree": 0}, "on_each_pair's_order": {"agree": 3, "disagree": 0}, "mean_difference": 1.17, "mean_absolute_difference_as_percent_of_the_mean_size": 1.7, "mean_absolute_difference_in_changes_between_members_as_percent_of_their_mean_size": 4.2}, "PBEsol against r²SCAN+rVV10": {"on_each_member's_sign": {"agree": 3, "disagree": 0}, "on_each_pair's_order": {"agree": 3, "disagree": 0}, "mean_difference": 0.333, "mean_absolute_difference_as_percent_of_the_mean_size": 0.9, "mean_absolute_difference_in_changes_between_members_as_percent_of_their_mean_size": 20.8}, "LDA against r²SCAN+rVV10": {"on_each_member's_sign": {"agree": 3, "disagree": 0}, "on_each_pair's_order": {"agree": 3, "disagree": 0}, "mean_difference": 0.7, "mean_absolute_difference_as_percent_of_the_mean_size": 1.5, "mean_absolute_difference_in_changes_between_members_as_percent_of_their_mean_size": 43.1}}}]}